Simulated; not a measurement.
{"formula": "CuAuSi", "space_group": "Fmmm", "property": "electric field gradients and quadrupole couplings", "method": {"name": "r²SCAN", "program": "dft", "known_error": "These runs use's own PAW data, which differ from the ground state's."}, "notes": ["The gradients are for atoms at rest. Vzz is the tensor's principal value of largest size. A coupling is the size of eQVzz/h, for the isotope's tabulated quadrupole moment Q (Stone, IAEA, INDC(NDS)-0833, 2021).", "Spin–orbit coupling is left out, which can move the gradients at and beside Au. In our tests it moved some heavy elements' by next to nothing, and Bi's in Bi₂Se₃ by over half."], "caution": "Some of these results are doubtful; see the notes after them.", "values": {"sites": {"Cu": {"Vzz_1e21_V_per_m2": -4.54, "asymmetry": 0.17, "isotope": "63Cu", "quadrupole_coupling_size_MHz": 24.1, "highest_NQR_line_MHz": 12.1}, "Au": {"Vzz_1e21_V_per_m2": 27.0, "asymmetry": 0.17, "Vzz_axis": "along b", "isotope": "197Au", "quadrupole_coupling_size_MHz": 357, "highest_NQR_line_MHz": 179}, "Si": {"Vzz_1e21_V_per_m2": -2.1, "asymmetry": 0.02}}}, "structure": {"cell": {"a": 4.69, "b": 6.826, "c": 11.856}, "sites": [["Cu", "8e", 0.25, 0.25, 0], ["Au", "8i", 0, 0, 0.1776], ["Si", "8i", 0, 0, 0.3917]], "relaxed_in": "r²SCAN", "starting_structure": "a calculated one from the Alexandria database"}, "ground_state": {"method": "r²SCAN", "program": "dft", "energy_above_hull_meV_per_atom": 36, "magnetic_order": "none"}, "notes_on_the_results": {"notes": ["By Löwdin's projections in the DFT code, Au's d orbitals hold 9.63 electrons, and dxy + dx²−y² − (dxz + dyz)/2 − dz² is −0.17, with z along the axis of Vzz. These counts move charge from anions to cations, so they compare only between sites with like neighbours, and to about 0.03 electron. A positive imbalance makes Vzz more positive, but uneven p orbitals, which aren't counted, often outweigh it.", "The gradient at Au is less sure than the known error says. Those of linear gold(I) were 11 to 38% too small, and those of square-planar gold(III) up to 1.9 mm/s off, most of all where the measured one is near zero.", "At Cu and Si, a coarser mesh of k-points may change the gradient by up to a quarter, or by 0.04 × 10²¹ V/m² where it is small."]}, "run_times": {"this_property": ["r²SCAN single point with electric field gradients (6 atoms, 4,116 k-points): 55 s on 4 vCPUs (Intel Xeon).", "r²SCAN single point with electric field gradients on a coarser k-mesh as a check (6 atoms, 2,025 k-points): 18 s on 4 vCPUs (Intel Xeon).", "r²SCAN single point (6 atoms, 1,008 k-points): 21 s on 4 vCPUs (AMD EPYC).", "Together these used 6.3 vCPU-minutes."]}}